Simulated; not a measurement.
{"material": "amorphous SiO₂/largely crystalline HfO₂ with an oxide layer of 75% Sc and 25% In", "family": "dipole layers between amorphous silica and largely crystalline hafnia", "design": {"dopant": "Sc", "codopant": "In", "share": 25}, "added_cations_1e14_per_cm2": {"In": 1.81, "Sc": 5.44}, "method": "Learned potentials made this structure. NEP89 quenched the two films, and PET-MAD relaxed them, and then, with every mass set to 25 u, melted the middle of the stack at 5000 K, held it at 3200 K for 4.5 ps, cooled it to 1400 K in 9 ps and then to 100 K, and relaxed it. r²SCAN at 500 eV (PAW, Γ point, dipole correction) then relaxed it for up to 12 steps, towards 0.12 eV/Å. Atoms tagged 0 stayed where the potentials put them, and those tagged 2 moved as one body. The undoped stacks' and crystalline oxides' values were calculated beforehand in the DFT code, with the same PAW files. A threshold shift is the vacuum step of a blank, which is the same stack with a layer of HfO₂, less this stack's.", "check_against_measurements": "This method missed its check: for six elements, differences between mean shifts were 0.32 V off, where 0.25 was allowed and predicting no change gives 0.44. That supports a large change's direction, and not its size. The other quantities are unchecked. No measured shift was compared for In. Measured with Sc alone, in other stacks: −0.05 V for a whole film of its oxide, with fixed charge taken out (Adachi et al., ECS Transactions 11(4), 157, 2007).", "limits": "There is no silicon channel, gate metal or fixed charge, and the layer was put at the interface by hand. The potentials have no explicit long-range electrostatics. PET-MAD's energies favour large dipoles more than r²SCAN's do, so it probably exaggerates differences between layers. The slab's free faces can set its gap. The melt's height is fixed by an assumed volume for each oxide, which the added thickness mostly repeats.", "note": "This is one small glass. Its step scatters from glass to glass by 0.6 to 1.2 V, depending on the layer, so only the mean of many is a prediction. A state's shares are as the DFT code divides it among the atoms, and another division would give other shares.", "zero_of_the_shifts": "The blank only adds HfO₂ to HfO₂, which should shift nothing, yet its vacuum step lies 0.26 ± 0.05 V from that of the stack with no layer, for an unknown cause. So the zero of these shifts is unsure by about that much, and those from the blank were mostly more negative than the measured ones. This layer's mean shift is negative from the blank and positive from the stack with no layer, so the calculation doesn't show which way it moves a threshold.", "threshold_shift_of_all_cells_V": {"mean": -0.006, "standard_error": 0.071, "cells": 124, "mean_from_the_stack_with_no_layer": 0.261}, "r2SCAN": {"vacuum_step_hafnia_less_silica_eV": -0.605, "slab_gap_eV": 3.422, "highest_filled_state_shares": {"Si": 0.0, "O": 0.94, "Hf": 0.06, "Sc": 0.0, "In": 0.0}, "lowest_empty_state_shares": {"Si": 0.03, "O": 0.51, "Hf": 0.11, "Sc": 0.11, "In": 0.24}, "threshold_shift_V": -0.556, "largest_force_left_eV_per_angstrom": 0.161, "dopants": {"In": {"effective_coordination_number": 5.14, "oxygen_bond_angstrom": 2.15, "share_of_its_oxygens_on_Si": 0.36, "share_of_its_oxygens_on_Hf": 0.55}, "Sc": {"effective_coordination_number": 4.71, "oxygen_bond_angstrom": 2.068, "share_of_its_oxygens_on_Si": 0.68, "share_of_its_oxygens_on_Hf": 0.23}}, "Si_O_Si_bridges": 40, "oxygens_on_one_Si": 16, "O_O_bonds": 0}, "structure_from_the_learned_potentials": {"cell_angstrom": [10.5, 10.5, 29.0], "elements": "Si Si O O Si O Si O Si Si O O O O O O Si O O Si O O Si O O O O O Si O O O O Si O O Si Si O O Si O Si Si O O Si Si O O O O O O Si O O O O O O O Si O O Si O Si Si O O Si O O O O O O Hf O Hf O O O Hf O O O O O O O Hf O O Hf O O O Hf O Hf Hf Hf Hf O Hf O Hf Hf O Hf O O O O O Hf O O Hf Hf O O Hf Hf O O O O O O O O O Hf Hf O O O Hf O Hf Hf Sc O Sc O O Sc O Sc O O O O O O Sc O In O In Sc", "tags": "01010000111000011101111001001111111001100001110001010110001110011110111022211112211121111122122211112122122121122121211221212111121112221121111211111111111111111111", "positions_angstrom": [[4.026, 0.804, 6.217], [7.48, 1.844, 12.612], [7.85, 9.579, 5.371], [7.648, 5.025, 9.727], [6.425, 9.243, 6.129], [7.815, 1.216, 8.585], [9.622, 6.257, 6.046], [5.628, 2.714, 8.864], [4.113, 6.161, 13.474], [2.807, 2.368, 10.81], [8.794, 5.15, 12.074], [0.784, 2.546, 5.526], [5.471, 4.987, 5.577], [0.204, 5.222, 5.346], [9.85, 6.064, 7.665], [3.359, 6.16, 11.994], [6.565, 1.607, 9.606], [1.754, 9.896, 9.538], [6.724, 6.075, 7.638], [6.554, 6.104, 9.243], [10.119, 4.543, 9.817], [3.674, 3.66, 10.422], [8.955, 5.472, 10.52], [9.876, 7.841, 5.699], [8.093, 5.905, 5.537], [3.635, 9.29, 11.164], [2.8, 4.302, 5.465], [1.184, 4.244, 7.539], [5.032, 3.238, 14.2], [5.537, 0.379, 9.946], [1.653, 5.936, 9.548], [2.244, 1.949, 9.364], [5.738, 10.167, 12.471], [4.651, 4.012, 9.177], [5.186, 5.437, 9.714], [3.598, 0.368, 7.75], [8.024, 10.09, 8.494], [1.922, 6.287, 11.191], [8.168, 0.533, 13.318], [4.524, 2.376, 6.061], [1.084, 0.961, 5.829], [5.212, 10.276, 5.745], [9.383, 9.387, 5.941], [8.116, 8.145, 10.744], [5.095, 7.409, 13.586], [3.708, 1.273, 11.628], [1.238, 4.073, 5.927], [2.177, 0.593, 8.539], [4.113, 4.438, 7.718], [9.567, 7.204, 16.849], [6.049, 7.687, 5.73], [0.993, 5.392, 12.153], [2.629, 0.649, 5.348], [8.344, 9.553, 9.975], [9.37, 7.364, 15.244], [6.734, 9.429, 7.731], [9.28, 9.691, 7.546], [1.032, 0.646, 7.417], [7.289, 1.977, 11.002], [1.566, 2.543, 11.802], [1.465, 7.844, 11.248], [10.432, 10.447, 5.248], [4.257, 4.004, 6.16], [8.229, 8.467, 12.318], [6.134, 2.452, 13.263], [2.013, 9.338, 11.048], [9.265, 7.054, 10.315], [0.467, 5.274, 8.559], [4.728, 10.476, 11.314], [6.754, 7.487, 10.086], [1.199, 10.218, 12.161], [6.55, 6.152, 6.044], [5.479, 9.815, 22.94], [7.944, 8.396, 21.598], [2.929, 9.939, 23.054], [1.025, 1.539, 17.112], [0.234, 0.707, 14.37], [0.224, 1.252, 21.034], [2.506, 3.06, 17.679], [10.452, 9.966, 23.097], [9.78, 1.392, 22.744], [8.761, 2.836, 12.935], [0.19, 8.197, 21.01], [8.265, 3.949, 15.319], [9.548, 4.73, 22.611], [1.154, 4.7, 16.99], [6.258, 3.107, 18.833], [5.994, 9.852, 15.35], [4.145, 6.729, 18.928], [0.223, 4.834, 20.925], [3.04, 6.596, 22.981], [7.969, 4.544, 21.427], [5.012, 1.442, 18.989], [0.544, 3.055, 22.89], [8.413, 6.422, 23.072], [6.7, 10.0, 21.371], [8.434, 1.536, 16.387], [6.608, 10.162, 19.389], [5.374, 4.951, 20.978], [2.995, 6.729, 17.28], [5.508, 1.34, 21.135], [5.398, 8.36, 18.758], [4.184, 8.278, 22.492], [1.874, 3.051, 21.365], [7.807, 10.471, 17.659], [2.696, 8.305, 21.078], [1.585, 10.002, 21.447], [6.153, 1.099, 17.32], [4.236, 1.092, 22.744], [0.104, 1.07, 18.849], [1.487, 6.522, 19.034], [9.606, 8.071, 22.649], [0.353, 6.482, 22.953], [5.357, 8.397, 20.831], [2.774, 4.843, 21.137], [3.53, 2.658, 14.145], [5.761, 1.782, 23.752], [5.11, 4.821, 18.917], [9.421, 6.672, 19.24], [8.631, 3.002, 23.453], [6.91, 6.37, 21.554], [0.03, 4.918, 18.786], [8.019, 0.912, 22.023], [1.035, 3.042, 19.238], [4.303, 4.979, 22.646], [7.879, 6.406, 17.87], [3.662, 4.752, 17.398], [1.55, 8.211, 17.044], [6.686, 6.539, 19.502], [3.46, 3.056, 22.815], [1.147, 9.914, 19.408], [10.04, 8.745, 14.736], [8.689, 1.153, 19.016], [5.532, 6.808, 22.928], [2.714, 1.187, 21.223], [1.667, 6.506, 21.383], [7.149, 3.145, 16.927], [7.177, 8.392, 17.67], [5.992, 4.335, 23.432], [3.713, 3.057, 19.368], [4.39, 10.264, 16.362], [8.808, 4.434, 17.991], [0.229, 8.164, 18.609], [6.821, 2.849, 22.513], [9.806, 9.863, 13.068], [3.738, 1.612, 17.235], [6.444, 8.82, 13.756], [5.634, 3.174, 15.679], [2.808, 10.446, 15.103], [9.414, 2.217, 14.814], [0.623, 3.266, 14.142], [8.021, 5.275, 13.962], [7.791, 7.155, 14.845], [5.084, 4.807, 13.636], [9.978, 6.048, 14.499], [6.388, 5.191, 17.311], [4.268, 10.032, 18.51], [9.869, 9.835, 17.589], [2.098, 1.377, 13.617], [4.318, 8.168, 16.846], [1.258, 5.062, 14.848], [3.007, 6.131, 14.773], [0.938, 10.052, 16.029], [0.003, 3.732, 12.212]]}, "structure_after_r2SCAN": {"cell_angstrom": [10.5, 10.5, 29.0], "elements": "Si Si O O Si O Si O Si Si O O O O O O Si O O Si O O Si O O O O O Si O O O O Si O O Si Si O O Si O Si Si O O Si Si O O O O O O Si O O O O O O O Si O O Si O Si Si O O Si O O O O O O Hf O Hf O O O Hf O O O O O O O Hf O O Hf O O O Hf O Hf Hf Hf Hf O Hf O Hf Hf O Hf O O O O O Hf O O Hf Hf O O Hf Hf O O O O O O O O O Hf Hf O O O Hf O Hf Hf Sc O Sc O O Sc O Sc O O O O O O Sc O In O In Sc", "tags": "01010000111000011101111001001111111001100001110001010110001110011110111022211112211121111122122211112122122121122121211221212111121112221121111211111111111111111111", "positions_angstrom": [[4.026, 0.804, 6.217], [7.612, 1.948, 12.53], [7.85, 9.579, 5.371], [7.668, 5.026, 9.673], [6.425, 9.243, 6.129], [7.815, 1.216, 8.585], [9.622, 6.257, 6.046], [5.628, 2.714, 8.864], [4.305, 6.425, 13.245], [2.744, 2.45, 10.677], [8.765, 5.08, 12.038], [0.784, 2.546, 5.526], [5.471, 4.987, 5.577], [0.204, 5.222, 5.346], [9.85, 6.064, 7.665], [3.484, 6.358, 11.809], [6.63, 1.68, 9.64], [1.722, 9.928, 9.525], [6.724, 6.075, 7.638], [6.562, 6.107, 9.228], [10.144, 4.556, 9.831], [3.631, 3.741, 10.381], [8.944, 5.47, 10.499], [9.876, 7.841, 5.699], [8.093, 5.905, 5.537], [3.661, 9.341, 11.059], [2.8, 4.302, 5.465], [1.184, 4.244, 7.539], [5.14, 3.482, 13.949], [5.681, 0.434, 10.134], [1.665, 5.978, 9.487], [2.26, 2.024, 9.219], [5.351, 10.38, 12.761], [4.664, 4.025, 9.167], [5.209, 5.436, 9.714], [3.598, 0.368, 7.75], [8.024, 10.09, 8.494], [1.998, 6.373, 11.095], [7.943, 0.4, 12.915], [4.524, 2.376, 6.061], [1.084, 0.961, 5.829], [5.212, 10.276, 5.745], [9.383, 9.387, 5.941], [8.111, 8.131, 10.732], [5.395, 7.577, 13.365], [3.605, 1.347, 11.498], [1.238, 4.073, 5.927], [2.177, 0.593, 8.539], [4.113, 4.438, 7.718], [9.757, 7.367, 16.641], [6.049, 7.687, 5.73], [1.132, 5.46, 12.1], [2.629, 0.649, 5.348], [8.364, 9.544, 9.974], [9.462, 7.58, 15.059], [6.734, 9.429, 7.731], [9.28, 9.691, 7.546], [1.032, 0.646, 7.417], [7.44, 2.219, 10.919], [1.462, 2.583, 11.604], [1.468, 7.897, 11.19], [10.432, 10.447, 5.248], [4.257, 4.004, 6.16], [8.156, 8.382, 12.309], [6.3, 2.67, 13.122], [2.035, 9.383, 11.021], [9.271, 7.046, 10.32], [0.467, 5.274, 8.559], [4.662, 10.576, 11.366], [6.761, 7.49, 10.052], [1.25, 10.289, 12.108], [6.55, 6.152, 6.044], [5.35, 10.196, 22.518], [7.816, 8.776, 21.176], [2.8, 10.319, 22.631], [0.7, 2.019, 16.637], [0.197, 0.979, 14.147], [0.05, 1.657, 20.594], [2.386, 3.499, 17.291], [10.323, 10.347, 22.674], [9.652, 1.773, 22.321], [9.034, 2.639, 12.922], [0.064, 8.594, 20.586], [8.309, 4.285, 15.038], [9.418, 5.11, 22.188], [1.059, 5.044, 16.56], [6.126, 3.493, 18.531], [6.296, 10.168, 15.402], [4.044, 7.136, 18.508], [0.104, 5.195, 20.51], [2.911, 6.977, 22.559], [7.84, 4.925, 21.004], [4.84, 1.891, 18.652], [0.415, 3.436, 22.468], [8.284, 6.802, 22.649], [6.571, 10.381, 20.948], [8.231, 1.78, 15.807], [6.647, 10.449, 18.966], [5.25, 5.333, 20.569], [2.968, 7.162, 16.844], [5.379, 1.72, 20.712], [5.38, 8.699, 18.372], [4.055, 8.659, 22.07], [1.744, 3.432, 20.942], [7.62, 10.741, 17.074], [2.567, 8.686, 20.655], [1.456, 10.382, 21.025], [5.994, 1.516, 17.027], [4.106, 1.473, 22.322], [-0.137, 1.513, 18.443], [1.37, 6.903, 18.683], [9.477, 8.452, 22.226], [0.224, 6.862, 22.53], [5.245, 8.763, 20.421], [2.645, 5.224, 20.715], [3.646, 2.923, 13.774], [5.632, 2.163, 23.33], [5.028, 5.229, 18.503], [9.257, 7.025, 18.937], [8.502, 3.382, 23.03], [6.781, 6.751, 21.132], [-0.068, 5.338, 18.374], [7.89, 1.292, 21.6], [0.918, 3.429, 18.818], [4.174, 5.36, 22.224], [7.811, 6.74, 17.43], [3.568, 5.147, 17.006], [1.533, 8.634, 16.774], [6.551, 6.864, 19.06], [3.331, 3.437, 22.393], [1.006, 10.358, 19.0], [9.976, 9.029, 14.573], [8.48, 1.803, 18.322], [5.403, 7.189, 22.506], [2.585, 1.568, 20.801], [1.538, 6.886, 20.961], [7.162, 3.418, 16.706], [7.166, 8.664, 17.321], [5.863, 4.715, 23.01], [3.568, 3.488, 18.983], [4.429, 10.69, 16.079], [8.728, 4.737, 17.629], [0.112, 8.531, 18.331], [6.692, 3.23, 22.09], [9.829, 10.141, 12.913], [3.519, 1.95, 16.904], [6.597, 9.163, 13.661], [5.621, 3.48, 15.455], [2.801, 10.768, 14.861], [9.736, 2.664, 14.958], [0.866, 3.51, 13.977], [7.813, 5.617, 13.814], [7.838, 7.334, 14.982], [5.269, 5.054, 13.382], [10.016, 6.376, 14.154], [6.328, 5.501, 16.918], [4.25, 10.407, 18.146], [9.692, 10.178, 17.279], [2.142, 1.64, 13.448], [4.312, 8.583, 16.435], [1.356, 5.458, 14.383], [3.157, 6.494, 14.497], [0.908, 10.378, 15.795], [-0.005, 3.789, 12.131]]}, "run_times": ["melt and quench of 2 cells with the learned potential PET-MAD, 64 runs (164 atoms): 2,433 to 5,319 s each on 4 vCPUs (AMD EPYC, Intel Xeon).", "r²SCAN relaxation, 126 runs (164 atoms): 102 to 1,076 s each on 16 vCPUs (AMD EPYC, Intel Xeon).", "HSE06 single point, 4 runs (164 atoms): 652 to 1,494 s each on 16 vCPUs (AMD EPYC, Intel Xeon)."]}